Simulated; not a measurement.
{"formula": "Sc5Mg2Rh2Ag", "space_group": "P4/mbm", "property": "Bader charges", "method": {"name": "r²SCAN, with Bader's analysis of the density", "program": "our DFT code", "known_error": "In our tests on over 100 crystals, our DFT code's and VASP's mean charges of an element differed by 0.01 e in the median, and by about 0.3 e at most, in perchlorates, where our DFT code's match a calculation with all the electrons."}, "notes": ["A Bader charge is not an oxidation state: in a salt it's usually smaller, and in an alloy it also counts how the atoms share the space.", "Our own script averages the atoms' charges, and gives any maximum of the density on a bond between two like atoms of a non-metal or metalloid to those atoms.", "Electrons between the atoms, as in an electride, count as an atom's unless the density has a maximum there."], "values": {"mean_charges_e": {"Sc": 1.36, "Mg": 0.62, "Rh": -3.04, "Ag": -1.95}, "mean_basin_volumes_Å3": {"Sc": 13.8, "Mg": 16.9, "Rh": 37.5, "Ag": 34.0}}, "structure": {"cell": {"a": 11.096, "c": 3.44}, "sites": [["Sc", "2c", 0, 0.5, 0.5], ["Sc", "8j", 0.0718, 0.2045, 0.5], ["Mg", "4g", 0.1751, 0.6751, 0], ["Rh", "4g", 0.3701, 0.8701, 0], ["Ag", "2a", 0, 0, 0]], "relaxed_in": "r²SCAN", "starting_structure": "a calculated one from the Alexandria database"}, "ground_state": {"method": "r²SCAN", "program": "our DFT code", "energy_above_hull_meV_per_atom": 45, "magnetic_order": "none"}, "run_times": {"this_property": ["Our DFT code, r²SCAN single point with Bader charges (20 atoms, 256 k-points): 35 s on 16 vCPUs (Intel Xeon)."]}}